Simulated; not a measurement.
{"formula": "C16H9N3O2", "space_group": "Cc", "property": "effective masses", "method": {"name": "r²SCAN+rVV10 without spin–orbit coupling or phonons, as the bare bands' conductivity masses, averaged over each edge's carriers at 300 K", "program": "The DFT code and BoltzTraP2 26.3.1"}, "notes": ["A carrier's mass is the harmonic mean over directions.", "The distance to the next band is the least at one k-point, among the states within 0.1 eV of the edge.", "A density-of-states mass gives the effective density of states at 300 K, and can lie under the conductivity mass where a band isn't parabolic.", "Values are capped at 50 mₑ. A heavier mass is only rough, and the interpolation's noise can make it far too light.", "Coordinates of k are in the reciprocal axes of the conventional cell.", "The remaining notes are on the crystal's structure and ground state.", "In a crystal of molecules, the gap in r²SCAN+rVV10 was typically 35 to 45% narrower than by G₀W₀ in our tests."], "caution": "Some of these results are doubtful; see the notes after them.", "structure": {"cell": {"a": 23.743, "b": 6.19, "c": 8.066, "beta": 94.73}, "sites": [["C", "4a", 0, 0.0816, 0], ["C", "4a", 0.0196, 0.3989, 0.8366], ["C", "4a", 0.037, 0.2381, 0.9496], ["C", "4a", 0.1437, 0.2505, 0.9539], ["C", "4a", 0.1579, 0.2652, 0.7803], ["C", "4a", 0.1834, 0.2359, 0.0886], ["C", "4a", 0.2199, 0.2592, 0.7626], ["C", "4a", 0.2382, 0.2656, 0.6027], ["C", "4a", 0.2443, 0.2379, 0.0742], ["C", "4a", 0.2603, 0.2458, 0.9005], ["C", "4a", 0.2955, 0.2632, 0.5799], ["C", "4a", 0.3176, 0.2404, 0.8754], ["C", "4a", 0.3352, 0.2517, 0.7161], ["C", "4a", 0.4258, 0.2545, 0.3189], ["C", "4a", 0.4441, 0.4124, 0.4341], ["C", "4a", 0.4638, 0.1002, 0.27], ["H", "4a", 0.0152, 0.0422, 0.5875], ["H", "4a", 0.0491, 0.4782, 0.3031], ["H", "4a", 0.207, 0.2707, 0.4963], ["H", "4a", 0.3085, 0.2686, 0.4546], ["H", "4a", 0.3475, 0.2263, 0.9839], ["H", "4a", 0.3799, 0.2511, 0.6978], ["H", "4a", 0.382, 0.2517, 0.2682], ["H", "4a", 0.4148, 0.4673, 0.973], ["H", "4a", 0.4503, 0.0227, 0.6795], ["O", "4a", 0.1228, 0.2799, 0.6615], ["O", "4a", 0.279, 0.2332, 0.1946], ["N", "4a", 0.0936, 0.2354, 0.0221], ["N", "4a", 0.1027, 0.2133, 0.1897], ["N", "4a", 0.1568, 0.2147, 0.2295]], "relaxed_in": "r²SCAN+rVV10", "starting_structure": "a measured one from the Crystallography Open Database"}, "values": {"electron_mass_mₑ": 4.5, "electron_masses_by_direction_mₑ": {"along c": 2.8, "along b": 3.4, "normal to the bc plane": "over 50"}, "electron_density_of_states_mass_mₑ": 4.1, "effective_density_of_conduction_states_at_300_K_per_cm3": 2.1e+20, "conduction_bottom_at": "Γ", "distance_to_the_next_conduction_band_eV": 0.23, "hole_mass_mₑ": 18, "hole_masses_by_direction_mₑ": {"at 6° from [101]": 11, "at 20° from c": 19, "along b": 35}, "hole_density_of_states_mass_mₑ": 12, "effective_density_of_valence_states_at_300_K_per_cm3": 9.9e+20, "valence_top_at": "near k = (0.9, 0, 0.11)", "distance_to_the_next_valence_band_eV": 0.0}, "ground_state": {"method": "r²SCAN+rVV10", "program": "dft", "energy_above_hull_meV_per_atom": 298, "magnetic_order": "none"}, "notes_on_the_results": {"notes": ["Electrons, whose edge lies at Γ: 2.76 mₑ along c, 3.38 along b and 78 normal to the bc plane, with a harmonic mean of 4.47. Their density-of-states mass, with all bands and valleys, is 4.11 mₑ. At the edge's own wavevector, the next band lies 0.52 eV higher. Among the states within 0.1 eV of the edge, that vertical distance falls to about 0.23 eV.", "HSE06 puts the valence top at Γ, so the holes' masses may differ from these.", "The remaining notes are on the crystal's structure and ground state.", "Its volume ends 7% smaller than in the measured structure from which it began. The calculation leaves out thermal and zero-point expansion."], "on_the_method": {"known_error": "We have no test on crystals of molecules or on bands as narrow as its electrons' and holes', whose masses depend strongly on the functional, and whose real carriers often hop as small polarons."}}, "run_times": {"this_property": ["r²SCAN+rVV10 single point with band energies, 6 runs (60 atoms, 25 k-points): from 10 s (bands at 1 k-point) to 2.2 min (bands at 320 k-points) on 16 vCPUs (AMD EPYC), summing to 6.9 min.", "BoltzTraP2, band interpolation and Boltzmann transport (60 atoms, 11 bands, 384 irreducible k-points): 6 s on 4 vCPUs (AMD EPYC).", "Together these used 1.9 vCPU-hours."]}}